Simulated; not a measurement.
{"formula": "La3LuSe6", "space_group": "Pnnm", "property": "relaxed structure and ground state", "method": {"name": "AM05", "program": "VASP 6.6.1", "in_general": "The crystal is relaxed with density functional theory in VASP, a plane-wave PAW code, using AM05, a GGA functional, with spin. DFT starts from a learned potential's guess (PET-MAD or PET-OMat) where that lies near the starting structure, and from the starting structure too where the guess goes far. A few collinear magnetic orders are tried wherever a moment survives, and the relaxation keeps the starting symmetry unless such an order lowers it. All this is at 0 K, for perfectly ordered crystals, without zero-point energy, spin–orbit coupling, a Hubbard U or long-range dispersion forces. VASP gives the energies, forces and stresses, and our own optimiser moves the atoms and the cell, with the stress corrected for the finite cutoff."}, "structure": {"cell": {"a": 14.558, "b": 17.513, "c": 4.139}, "sites": [["La", "4g", 0.249, 0.1003, 0], ["La", "4g", 0.3202, 0.8489, 0], ["La", "4g", 0.4505, 0.282, 0], ["Lu", "2a", 0, 0, 0], ["Lu", "2c", 0, 0.5, 0], ["Se", "4g", 0.1035, 0.2452, 0], ["Se", "4g", 0.1259, 0.8897, 0], ["Se", "4g", 0.1861, 0.7101, 0], ["Se", "4g", 0.188, 0.4769, 0], ["Se", "4g", 0.4085, 0.578, 0], ["Se", "4g", 0.4758, 0.1054, 0]], "relaxed_in": "AM05", "starting_structure": "a measured one from the Crystallography Open Database", "before_relaxation": {"space_group": "Pnnm", "cell": {"a": 14.62, "b": 17.574, "c": 4.154}, "sites": [["La", "4g", 0.2483, 0.0998, 0], ["La", "4g", 0.3191, 0.8488, 0], ["La", "4g", 0.4509, 0.2814, 0], ["Lu", "2a", 0, 0, 0], ["Lu", "2c", 0, 0.5, 0], ["Se", "4g", 0.105, 0.2457, 0], ["Se", "4g", 0.1255, 0.8902, 0], ["Se", "4g", 0.1866, 0.7102, 0], ["Se", "4g", 0.1875, 0.4764, 0], ["Se", "4g", 0.4091, 0.5785, 0], ["Se", "4g", 0.4767, 0.1051, 0]]}}, "values": {"volume_Å3_per_atom": 26.38, "density_g_per_cm3": 6.71, "formation_energy_eV_per_atom": -1.972, "band_gap_eV": 0.28, "least_direct_gap_eV": 0.28, "magnetic_order": "none"}, "measured": ["Measured at 193 K: a = 14.620 Å, b = 17.574 Å and c = 4.154 Å (Jin et al., Inorganic Chemistry, 2007; COD 4338937). The relaxed volume is 1.1% smaller. In the measured cell, the relaxed fractional coordinates put every atom within 0.03 Å of its measured place."], "notes_on_the_results": {"notes": ["Relaxed La₃LuSe₆: space group Pnnm, 40 atoms in the primitive cell, 26.38 Å³ per atom, 6.71 g/cm³", "Neighbours: La1 has 8 Se at 2.98 to 3.31 Å [1 more Se at 4.10 Å]. La2 has 7 Se at 2.92 to 3.12 Å. La3 has 8 Se at 3.01 to 3.20 Å. Lu1 and Lu2 have 6 Se at 2.66 to 2.82 Å [LuSe₆ octahedron, angles 84 to 96°]. Se1 and Se3 have 5 La at 2.97 to 3.31 Å. Se2 has 1 Lu at 2.66 Å and 3 La (1 at 2.92 and 2 at 3.01 Å). Se4 has 1 Lu at 2.77 Å and 4 La (2 at 3.05 and 2 at 3.13 Å). Se5 and Se6 have 2 Lu at 2.80 to 2.82 Å and 3 La at 3.08 to 3.30 Å.", "Formation energy: −1.972 eV per atom, from double hcp La (space group P6_3/mmc), hcp Lu (space group P6_3/mmc) and trigonal Se (space group P3_121).", "Magnetism: no moments survive from a start with parallel spins.", "Band gap (AM05): 0.28 eV, direct, at Γ."]}, "run_times": {"this_calculation": ["The learned potential PET-MAD, first guess at the structure, which DFT may not use (40 atoms): 10 s on 4 vCPUs (AMD EPYC).", "VASP, AM05 single point, 3 runs (40 atoms): from 9.4 min (6 k-points, spin-polarised, light settings) to 2.6 h (32 k-points) on 32 vCPUs, summing to 3.1 h.", "The learned potential PET-OMat, finite-difference Hessian to precondition DFT's relaxation (40 atoms): 13 s on 4 vCPUs (AMD EPYC).", "VASP, AM05 relaxation (40 atoms, 10 k-points, 7 steps): 58 min on 32 vCPUs (AMD EPYC).", "VASP, AM05 single point with band energies (40 atoms, 24 k-points, bands at 73 k-points): 2.5 h on 32 vCPUs (AMD EPYC).", "Together these used 210 vCPU-hours."]}}